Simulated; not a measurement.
{"formula": "Ni2Rh6Pd", "space_group": "C2/m", "property": "magnetic ground state among collinear orders", "method": {"name": "r²SCAN", "program": "dft", "known_error": "On metals of V to Ni other than oxides and halides in our tests, it told rightly whether a magnet has a net moment or is an antiferromagnet in 82 of 96, made strong magnets' net moments 14% too large on average, and gave moments to 13 of 22 that have no magnetic order. Its competing phases and elements may have used any of our builds. Put on one zero, their energies agreed within 0.13 meV per atom in nine of ten, but about one magnetic run in fifty ended in another state."}, "notes": ["The moments are spins alone, and a site's is that within a sphere whose radius is about 0.4 of its atom's shortest bond.", "A label such as Rh1 counts that element's sites, in the structure's order.", "The polarisation is averaged over about 0.1 eV.", "Moments that are too large can reverse the polarisation's sign, as they do in iron.", "In our tests r²SCAN made most magnetic metals' net moments too large, a few by over half. A weak moment can be several times too large, and even a large one may not be real."], "caution": "Some of these results are doubtful; see the notes after them.", "values": {"magnetic_order": "ferromagnetic", "kind_of_order_is_decided_in_this_method": true, "net_moment_μB_per_formula_unit": 5.12, "magnetisation_T": 0.5, "site_moments_μB": {"Ni": 0.98, "Rh1": 0.58, "Rh2": 0.55, "Rh3": 0.47, "Pd": 0.21}, "spin_polarisation_at_fermi_level_percent": 12, "list_of_orders": [{"order": "parallel spins", "energy_meV_per_magnetic_atom": 0}, {"order": "spins opposed in all of the Ni–Ni pairs at 2.62 Å, none at 3.76 Å and none at 3.80 Å (0.3 μB on only 2/3 of the Rh)", "energy_meV_per_magnetic_atom": 5.0}, {"order": "spins opposed in none of the Ni–Ni pairs at 2.62 Å, none at 3.76 Å, none at 3.80 Å and all of the Ni–Rh1 pairs at 3.81 Å (0.4 μB on only 1/3 of the Rh)", "energy_meV_per_magnetic_atom": 5.2}]}, "structure": {"cell": {"a": 11.345, "b": 3.756, "c": 5.953, "beta": 108.87}, "sites": [["Ni", "4i", 0.4454, 0, 0.663], ["Rh", "4i", 0.1089, 0, 0.6571], ["Rh", "4i", 0.2246, 0, 0.3372], ["Rh", "4i", 0.3321, 0, 0.0011], ["Pd", "2a", 0, 0, 0]], "relaxed_in": "r²SCAN", "starting_structure": "a calculated one from the Alexandria database"}, "ground_state": {"method": "r²SCAN", "program": "dft", "energy_above_hull_meV_per_atom": 62}, "notes_on_the_results": {"notes": ["By their coarse meshes of k-points, the list's energies can be several meV off.", "This is the lowest state found from 41 collinear starts. The list's distances and energies, per magnetic atom, are from rougher runs with fewer k-points, on the structure relaxed from parallel spins. With the two compared states relaxed and with the full k-points, the best other state lies 4.5 meV per magnetic atom higher. The list leaves out further states, from +5.9 up. The atoms that count as magnetic here are all of the Ni and 2/3 of the Rh."]}}